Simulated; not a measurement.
{"series": "Pd adatoms on faces of Ta", "what_changes": "the face", "about": "These values are gathered from the members' own records, and the series may have further members that aren't given here. A pair of members is compared in the methods that have both. The methods disagree on it if two put it in opposite orders, each by more than any stated margin, and it's otherwise too close to tell if one is within that margin. Signs are counted likewise. A percentage is null where the mean size is within the margin. Agreement between methods doesn't show that they're right.", "quantities": [{"quantity": "barrier for hopping, in the easiest direction, in eV", "methods_and_checks": ["Plane-wave PAW in the DFT code. Sites and paths were searched on a learned potential that was corrected to each member's first method, and were converged in every semilocal one, while any hybrid's values are single points. A barrier for hopping is the highest saddle on the lowest route that was found from the adatom's lowest site to a copy of it, less that site's energy. On flat faces, mostly of metals, r²SCAN+rVV10's barriers have a median error of 26% against 87 measurements, which misses our mark of 20%."], "members": [{"member": "Ta(100)", "r²SCAN+rVV10": 1.211, "PBEsol": 1.219, "RPBE": 0.995}, {"member": "Ta(110)", "r²SCAN+rVV10": 0.521, "PBEsol": 0.533, "RPBE": 0.479}], "agreement": {"margin": 0.02, "all methods": {"on_each_member's_sign": {"agree": 2, "disagree": 0}, "on_each_pair's_order": {"agree": 1, "disagree": 0}}, "PBEsol against r²SCAN+rVV10": {"on_each_member's_sign": {"agree": 2, "disagree": 0}, "on_each_pair's_order": {"agree": 1, "disagree": 0}, "mean_difference": 0.01, "mean_absolute_difference_as_percent_of_the_mean_size": 1.2, "mean_absolute_difference_in_changes_between_members_as_percent_of_their_mean_size": 0.6}, "RPBE against r²SCAN+rVV10": {"on_each_member's_sign": {"agree": 2, "disagree": 0}, "on_each_pair's_order": {"agree": 1, "disagree": 0}, "mean_difference": -0.129, "mean_absolute_difference_as_percent_of_the_mean_size": 14.9, "mean_absolute_difference_in_changes_between_members_as_percent_of_their_mean_size": 25.2}}}, {"quantity": "adsorption energy, in eV", "methods_and_checks": ["Plane-wave PAW in the DFT code. Sites and paths were searched on a learned potential that was corrected to each member's first method, and were converged in every semilocal one, while any hybrid's values are single points. An adsorption energy is from the clean slab and the free atom, and is negative where the atom binds. Against 26 measured adsorption energies of metal atoms, nearly all on metals, r²SCAN+rVV10's median error is 26% (0.53 eV; always guessing the measured median gives 15%), and it binds too strongly in 21. That misses our mark of 10%."], "members": [{"member": "Ta(100)", "r²SCAN+rVV10": -5.696, "PBEsol": -5.695, "RPBE": -4.558}, {"member": "Ta(110)", "r²SCAN+rVV10": -5.482, "PBEsol": -5.4, "RPBE": -4.389}], "agreement": {"margin": 0.02, "all methods": {"on_each_member's_sign": {"agree": 2, "disagree": 0}, "on_each_pair's_order": {"agree": 1, "disagree": 0}}, "PBEsol against r²SCAN+rVV10": {"on_each_member's_sign": {"agree": 2, "disagree": 0}, "on_each_pair's_order": {"agree": 1, "disagree": 0}, "mean_difference": 0.0415, "mean_absolute_difference_as_percent_of_the_mean_size": 0.7, "mean_absolute_difference_in_changes_between_members_as_percent_of_their_mean_size": 37.9}, "RPBE against r²SCAN+rVV10": {"on_each_member's_sign": {"agree": 2, "disagree": 0}, "on_each_pair's_order": {"agree": 1, "disagree": 0}, "mean_difference": 1.12, "mean_absolute_difference_as_percent_of_the_mean_size": 20.0, "mean_absolute_difference_in_changes_between_members_as_percent_of_their_mean_size": 21.0}}}]}